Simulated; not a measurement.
{"material": "amorphous SiO₂/largely crystalline HfO₂ with an oxide layer of 50% Ac and 50% P", "family": "dipole layers between amorphous silica and largely crystalline hafnia", "design": {"dopant": "P", "codopant": "Ac", "share": 50}, "added_cations_1e14_per_cm2": {"Ac": 3.63, "P": 3.63}, "method": "Learned potentials made this structure. NEP89 quenched the two films, and PET-MAD relaxed them, and then, with every mass set to 25 u, melted the middle of the stack at 5000 K, held it at 3200 K for 4.5 ps, cooled it to 1400 K in 9 ps and then to 100 K, and relaxed it. r²SCAN at 500 eV (PAW, Γ point, dipole correction) then relaxed it for up to 12 steps, towards 0.12 eV/Å. Atoms tagged 0 stayed where the potentials put them, and those tagged 2 moved as one body. The undoped stacks' and crystalline oxides' values were calculated beforehand in the DFT code, with the same PAW files. A threshold shift is the vacuum step of a blank, which is the same stack with a layer of HfO₂, less this stack's. In trials with P alone, no chain of bonds joined the silica to the hafnia in 3 of 16 cells. The shift of such a cell is that of two separate faces with the oxide between them, and not of a bonded gate stack.", "check_against_measurements": "This method missed its check: for six elements, differences between mean shifts were 0.32 V off, where 0.25 was allowed and predicting no change gives 0.44. That supports a large change's direction, and not its size. The other quantities are unchecked. No measured shift was compared for Ac. No measured shift was compared for P.", "limits": "There is no silicon channel, gate metal or fixed charge, and the layer was put at the interface by hand. The potentials have no explicit long-range electrostatics. PET-MAD's energies favour large dipoles more than r²SCAN's do, so it probably exaggerates differences between layers. The slab's free faces can set its gap. The melt's height is fixed by an assumed volume for each oxide, which the added thickness mostly repeats.", "note": "This is one small glass. Its step scatters from glass to glass by 0.6 to 1.2 V, depending on the layer, so only the mean of many is a prediction. A state's shares are as the DFT code divides it among the atoms, and another division would give other shares.", "zero_of_the_shifts": "The blank only adds HfO₂ to HfO₂, which should shift nothing, yet its vacuum step lies 0.26 ± 0.05 V from that of the stack with no layer, for an unknown cause. So the zero of these shifts is unsure by about that much, and those from the blank were mostly more negative than the measured ones.", "threshold_shift_of_all_cells_V": {"mean": -0.328, "standard_error": 0.091, "cells": 127, "mean_from_the_stack_with_no_layer": -0.067}, "r2SCAN": {"vacuum_step_hafnia_less_silica_eV": -0.77, "slab_gap_eV": 4.466, "highest_filled_state_shares": {"O": 0.95, "Si": 0.01, "Hf": 0.01, "Ac": 0.01, "P": 0.02}, "lowest_empty_state_shares": {"O": 0.39, "Si": 0.0, "Hf": 0.61, "Ac": 0.0, "P": 0.0}, "threshold_shift_V": -0.004, "largest_force_left_eV_per_angstrom": 0.1, "dopants": {"Ac": {"effective_coordination_number": 6.83, "oxygen_bond_angstrom": 2.623, "share_of_its_oxygens_on_Si": 0.09, "share_of_its_oxygens_on_Hf": 0.57}, "P": {"effective_coordination_number": 3.94, "oxygen_bond_angstrom": 1.546, "share_of_its_oxygens_on_Si": 0.06, "share_of_its_oxygens_on_Hf": 0.44}}, "Si_O_Si_bridges": 47, "oxygens_on_one_Si": 2, "O_O_bonds": 0}, "structure_from_the_learned_potentials": {"cell_angstrom": [10.5, 10.5, 30.0], "elements": "O O O O O O Si O O O O Si O Si O O O O O O Si Si O O O Si O O Si Si O O Si O O O Si Si O O O Si O Si O Si O O O O O Si Si Si O O Si Si O Si O Si O Si O O O Si O O O Si O O O Hf O O O Hf Hf Hf O O O Hf Hf O O O O O O O O O O O Hf O O Hf O Hf O Hf O O Hf Hf O O Hf O O Hf Hf Hf O O O O O Hf Hf Hf O O O O O O Hf O O O Hf Hf O O Hf Hf O O O O Ac O O O O Ac O Ac O O O O P P P P O O O O Ac O", "tags": "100011010110110101000100011010111101001101001011100110001101101100100010121122221211212212122221111112212112212121122112222121111212211211122212111111111111111111111111", "positions_angstrom": [[0.157, 5.564, 12.357], [0.661, 9.747, 8.109], [6.392, 0.08, 5.844], [7.056, 6.276, 7.734], [9.223, 1.125, 11.828], [6.538, 4.477, 9.592], [3.548, 4.322, 8.356], [1.293, 1.385, 12.909], [1.014, 5.761, 5.486], [2.143, 8.838, 10.356], [6.176, 7.913, 12.731], [2.032, 4.522, 5.785], [3.224, 6.712, 11.652], [6.657, 9.44, 9.9], [0.21, 8.219, 5.991], [8.7, 2.209, 9.426], [8.786, 9.761, 6.834], [3.664, 5.338, 9.585], [6.623, 9.384, 8.258], [3.448, 2.837, 9.003], [7.683, 5.137, 8.665], [5.17, 9.162, 12.433], [4.848, 4.446, 7.386], [6.923, 8.059, 5.908], [3.56, 4.6, 5.133], [10.299, 6.187, 9.429], [4.956, 4.457, 11.719], [0.083, 6.417, 7.897], [1.632, 10.08, 9.421], [8.781, 2.547, 7.858], [7.424, 8.094, 10.454], [2.44, 4.255, 11.825], [2.494, 8.169, 11.794], [3.583, 8.982, 12.659], [0.452, 0.403, 5.731], [0.154, 3.073, 11.324], [10.4, 6.648, 6.287], [6.131, 1.59, 6.411], [0.881, 5.076, 9.888], [5.643, 6.816, 19.225], [1.228, 3.154, 5.336], [0.864, 4.475, 11.38], [7.602, 1.926, 6.971], [0.953, 1.858, 6.297], [10.426, 7.419, 10.467], [5.069, 4.354, 5.78], [8.789, 5.7, 9.691], [5.29, 9.464, 10.825], [7.182, 2.88, 11.512], [2.431, 1.623, 6.906], [10.278, 2.245, 7.351], [0.317, 1.476, 11.668], [8.077, 1.669, 10.816], [3.51, 1.493, 8.099], [5.62, 2.829, 5.459], [5.017, 1.381, 7.565], [7.421, 7.282, 11.888], [6.516, 4.344, 11.21], [8.871, 6.285, 5.801], [3.622, 5.229, 11.19], [0.853, 0.647, 10.358], [7.275, 6.494, 6.142], [7.214, 5.664, 11.851], [10.354, 7.157, 12.081], [2.263, 4.556, 7.397], [8.531, 4.134, 7.726], [7.264, 0.358, 10.368], [10.399, 9.663, 6.663], [6.222, 5.468, 5.387], [3.064, 0.186, 8.908], [1.109, 8.009, 12.675], [7.186, 9.444, 6.723], [6.031, 1.764, 18.826], [4.068, 10.292, 24.855], [2.324, 6.697, 19.134], [9.52, 7.98, 20.729], [9.304, 2.646, 22.853], [7.564, 7.852, 24.809], [7.57, 10.295, 24.857], [5.815, 3.894, 24.437], [5.693, 2.797, 20.663], [7.566, 1.235, 23.332], [7.884, 5.34, 17.677], [9.427, 1.863, 19.372], [4.065, 2.6, 24.804], [2.312, 2.781, 20.749], [4.07, 6.48, 23.331], [9.317, 0.116, 23.043], [0.633, 6.676, 21.21], [4.064, 5.043, 24.863], [0.654, 1.467, 21.292], [2.31, 2.64, 22.852], [0.57, 5.039, 24.867], [9.312, 7.894, 22.852], [5.819, 0.117, 23.04], [7.302, 4.057, 21.027], [8.53, 3.89, 15.897], [10.106, 10.194, 17.889], [0.609, 5.471, 19.493], [7.447, 1.504, 21.089], [2.217, 4.147, 18.974], [5.819, 9.145, 24.429], [5.813, 2.643, 22.849], [3.997, 5.48, 19.381], [7.565, 5.044, 24.867], [9.237, 3.154, 20.863], [1.9, 1.584, 19.065], [0.56, 2.597, 24.808], [9.314, 3.894, 24.442], [5.656, 8.189, 20.698], [5.818, 5.364, 23.047], [4.052, 1.532, 21.059], [7.567, 6.483, 23.337], [7.594, 7.077, 21.015], [8.974, 9.786, 20.146], [2.32, 9.142, 24.43], [0.571, 6.477, 23.335], [7.727, 0.598, 19.215], [1.927, 9.383, 18.902], [2.326, 7.889, 22.845], [7.559, 2.601, 24.81], [4.074, 7.85, 24.803], [9.318, 5.367, 23.055], [2.336, 8.134, 20.629], [4.066, 1.231, 23.33], [0.439, 0.175, 19.735], [0.645, 3.98, 20.943], [0.675, 9.211, 21.119], [9.193, 5.015, 19.952], [0.575, 7.848, 24.801], [3.988, 9.267, 20.582], [2.318, 5.362, 23.044], [9.318, 9.146, 24.435], [5.73, 4.254, 19.051], [4.067, 5.201, 17.241], [0.568, 10.289, 24.86], [7.273, 5.518, 19.592], [1.643, 2.888, 17.433], [3.976, 4.056, 20.839], [2.315, 0.114, 23.041], [0.566, 1.229, 23.334], [2.316, 3.893, 24.437], [6.36, 9.594, 19.428], [5.819, 7.892, 22.845], [3.454, 0.395, 14.691], [2.009, 4.313, 15.953], [0.584, 8.066, 16.761], [4.02, 6.749, 21.154], [0.207, 1.705, 16.543], [3.4, 2.227, 16.908], [4.079, 4.896, 14.807], [2.892, 2.648, 14.057], [2.549, 6.754, 15.926], [4.084, 0.155, 18.447], [5.339, 2.016, 14.633], [5.623, 10.278, 13.569], [9.789, 10.048, 15.524], [10.35, 4.495, 17.657], [4.966, 0.501, 14.829], [3.197, 5.383, 15.957], [9.126, 4.986, 16.753], [9.656, 0.546, 16.646], [9.614, 6.263, 16.081], [10.099, 7.289, 18.899], [8.874, 7.538, 12.599], [5.456, 0.049, 16.189], [6.1, 3.232, 16.695], [8.235, 1.031, 17.061]]}, "structure_after_r2SCAN": {"cell_angstrom": [10.5, 10.5, 30.0], "elements": "O O O O O O Si O O O O Si O Si O O O O O O Si Si O O O Si O O Si Si O O Si O O O Si Si O O O Si O Si O Si O O O O O Si Si Si O O Si Si O Si O Si O Si O O O Si O O O Si O O O Hf O O O Hf Hf Hf O O O Hf Hf O O O O O O O O O O O Hf O O Hf O Hf O Hf O O Hf Hf O O Hf O O Hf Hf Hf O O O O O Hf Hf Hf O O O O O O Hf O O O Hf Hf O O Hf Hf O O O O Ac O O O O Ac O Ac O O O O P P P P O O O O Ac O", "tags": "100011010110110101000100011010111101001101001011100110001101101100100010121122221211212212122221111112212112212121122112222121111212211211122212111111111111111111111111", "positions_angstrom": [[0.16, 5.548, 12.345], [0.661, 9.747, 8.109], [6.392, 0.08, 5.844], [7.056, 6.276, 7.734], [9.213, 1.055, 11.79], [6.543, 4.444, 9.559], [3.548, 4.322, 8.356], [1.379, 1.068, 12.786], [1.014, 5.761, 5.486], [2.103, 8.879, 10.377], [6.135, 7.838, 12.672], [2.032, 4.522, 5.785], [3.188, 6.725, 11.616], [6.649, 9.412, 9.888], [0.21, 8.219, 5.991], [8.69, 2.191, 9.421], [8.786, 9.761, 6.834], [3.636, 5.371, 9.555], [6.623, 9.384, 8.258], [3.448, 2.837, 9.003], [7.683, 5.137, 8.665], [5.16, 9.107, 12.354], [4.848, 4.446, 7.386], [6.923, 8.059, 5.908], [3.56, 4.6, 5.133], [10.298, 6.133, 9.423], [4.946, 4.43, 11.622], [0.083, 6.417, 7.897], [1.62, 10.101, 9.412], [8.781, 2.547, 7.858], [7.429, 8.073, 10.429], [2.438, 4.257, 11.757], [2.467, 8.181, 11.796], [3.579, 8.983, 12.64], [0.452, 0.403, 5.731], [0.186, 3.006, 11.539], [10.4, 6.648, 6.287], [6.131, 1.59, 6.411], [0.774, 4.924, 9.867], [5.689, 7.267, 18.537], [1.228, 3.154, 5.336], [0.84, 4.424, 11.4], [7.602, 1.926, 6.971], [0.953, 1.858, 6.297], [10.493, 7.355, 10.455], [5.069, 4.354, 5.78], [8.766, 5.727, 9.688], [5.252, 9.376, 10.741], [7.18, 2.854, 11.499], [2.431, 1.623, 6.906], [10.278, 2.245, 7.351], [0.317, 1.371, 11.666], [8.066, 1.63, 10.809], [3.51, 1.493, 8.099], [5.62, 2.829, 5.459], [5.017, 1.381, 7.565], [7.412, 7.244, 11.854], [6.514, 4.311, 11.176], [8.871, 6.285, 5.801], [3.611, 5.245, 11.166], [0.798, 0.71, 10.242], [7.275, 6.494, 6.142], [7.214, 5.623, 11.826], [10.351, 7.128, 12.072], [2.263, 4.556, 7.397], [8.531, 4.134, 7.726], [7.213, 0.343, 10.363], [10.399, 9.663, 6.663], [6.222, 5.468, 5.387], [3.064, 0.186, 8.908], [1.077, 8.022, 12.677], [7.186, 9.444, 6.723], [6.093, 2.249, 18.105], [4.108, 10.742, 24.147], [2.37, 7.14, 18.422], [9.568, 8.446, 19.995], [9.344, 3.095, 22.146], [7.604, 8.302, 24.102], [7.61, 10.745, 24.15], [5.856, 4.343, 23.73], [5.76, 3.246, 19.951], [7.607, 1.684, 22.625], [7.961, 5.842, 16.962], [9.486, 2.31, 18.628], [4.106, 3.049, 24.097], [2.354, 3.239, 20.053], [4.11, 6.929, 22.624], [9.357, 0.565, 22.336], [0.665, 7.122, 20.51], [4.105, 5.492, 24.155], [0.662, 1.921, 20.589], [2.35, 3.089, 22.145], [0.611, 5.489, 24.16], [9.352, 8.343, 22.144], [5.859, 0.566, 22.333], [7.351, 4.512, 20.343], [8.583, 4.398, 15.158], [10.523, 10.701, 17.05], [0.646, 5.917, 18.808], [7.532, 1.954, 20.373], [2.248, 4.598, 18.304], [5.86, 9.594, 23.722], [5.853, 3.092, 22.142], [4.05, 5.933, 18.699], [7.606, 5.494, 24.159], [9.285, 3.564, 20.15], [1.918, 2.048, 18.397], [0.601, 3.047, 24.1], [9.354, 4.344, 23.734], [5.703, 8.627, 20.013], [5.859, 5.813, 22.34], [4.102, 1.981, 20.36], [7.607, 6.932, 22.63], [7.653, 7.522, 20.317], [9.071, 10.203, 19.213], [2.361, 9.591, 23.723], [0.611, 6.926, 22.627], [7.747, 1.061, 18.445], [2.015, 9.801, 18.277], [2.366, 8.338, 22.138], [7.6, 3.051, 24.103], [4.114, 8.3, 24.095], [9.359, 5.817, 22.348], [2.37, 8.571, 19.938], [4.107, 1.68, 22.622], [0.493, 0.611, 19.025], [0.689, 4.429, 20.265], [0.688, 9.66, 20.44], [9.24, 5.403, 19.224], [0.616, 8.297, 24.094], [4.03, 9.684, 19.942], [2.359, 5.811, 22.337], [9.358, 9.596, 23.728], [5.807, 4.722, 18.358], [4.121, 5.602, 16.598], [0.609, 10.738, 24.153], [7.342, 5.971, 18.893], [1.58, 3.35, 16.799], [4.035, 4.49, 20.129], [2.355, 0.563, 22.334], [0.606, 1.679, 22.627], [2.357, 4.343, 23.73], [6.414, 10.087, 18.869], [5.86, 8.342, 22.138], [3.689, 0.31, 14.773], [2.074, 4.692, 15.279], [0.793, 8.506, 16.007], [4.049, 7.173, 20.466], [0.274, 2.206, 15.661], [3.318, 2.619, 16.255], [4.295, 5.004, 14.276], [2.961, 2.524, 13.804], [2.781, 7.068, 15.05], [4.116, 0.603, 17.828], [5.452, 2.016, 14.361], [5.71, 10.29, 13.338], [9.894, 10.442, 14.765], [10.398, 4.938, 16.944], [5.205, 0.506, 14.67], [3.314, 5.673, 15.26], [9.197, 5.47, 16.03], [9.828, 0.96, 15.87], [9.731, 6.724, 15.365], [10.147, 7.713, 18.205], [8.862, 7.517, 12.545], [5.873, 0.043, 15.928], [6.147, 3.9, 15.951], [8.423, 1.356, 16.384]]}, "run_times": ["melt and quench of 2 cells with the learned potential PET-MAD, 64 runs (168 atoms): 2,144 to 7,727 s each on 4 vCPUs (AMD EPYC, Intel Xeon).", "r²SCAN relaxation, 127 runs (168 atoms): 392 to 2,006 s each on 16 vCPUs (AMD EPYC, Intel Xeon).", "HSE06 single point, 4 runs (168 atoms): 931 to 1,715 s each on 16 vCPUs (AMD EPYC, Intel Xeon)."]}